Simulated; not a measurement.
{"formula": "Sr3P2O2S6", "space_group": "P-3m1", "property": "band gap", "method": {"name": "HSE06, without phonons or spin–orbit coupling, but for the values that name the coupling", "program": "dft", "known_error": "In our tests on 150 semiconductors to which it gave 1 to 4 eV, HSE06 missed the measured gap by 0.3 eV on average, and was up to about 1 eV too narrow in ionic ones."}, "structure": {"cell": {"a": 6.761, "c": 7.428}, "sites": [["Sr", "1a", 0, 0, 0], ["Sr", "2d", "1/3", "2/3", 0.3471], ["P", "2d", "1/3", "2/3", 0.8215], ["O", "2d", "1/3", "2/3", 0.0251], ["S", "6i", 0.1741, 0.8259, 0.7077]], "relaxed_in": "r²SCAN", "starting_structure": "a calculated one, made by putting other elements into a structure from the Materials Project or the Crystallography Open Database and relaxing it with the learned potential PET-OMat"}, "values": {"band_gap_eV": 2.83, "gap_type": "direct", "valence_top_at": "Γ", "conduction_bottom_at": "Γ", "least_direct_gap_eV": 2.83, "band_gap_with_spin_orbit_eV": 2.83}, "ground_state": {"method": "r²SCAN", "program": "dft", "energy_above_hull_meV_per_atom": 53, "band_gap_eV": 2.17, "magnetic_order": "none"}, "notes_on_the_results": {"notes": ["Spin–orbit coupling doesn't change the gap in r²SCAN on this structure, and so is taken not to change HSE06's."]}, "run_times": {"this_property": ["HSE06 single point with band energies (13 atoms, 36 k-points, bands at 2 k-points): 16 s on 16 vCPUs (AMD EPYC).", "r²SCAN+SOC single point with band energies (13 atoms, 36 k-points, with a search for the band edges over many further k-points): 13 s on 16 vCPUs (AMD EPYC).", "Together these used 7.7 vCPU-minutes.", "Of these, the runs added for a study of the band edges with spin–orbit coupling (methods run: r²SCAN+SOC) used 3.5 vCPU-minutes.", "A calculation may also rest on runs that weren't added for it."]}}